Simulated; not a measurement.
{"formula": "AgSiP", "space_group": "R3m", "property": "spin–orbit splittings at the band edges", "method": {"name": "r²SCAN with spin–orbit coupling", "program": "dft", "known_error": "In our tests on 11 semiconductors with no atom heavier than tellurium, r²SCAN's split-off energies were typically 5% under the measured ones (in Carrier and Wei, arXiv:cond-mat/0403409), while its gaps are usually too narrow, and its spin splittings have had only one test against measurement (Sakano et al., arXiv:1205.3005)."}, "notes": ["The bands, and so the gap, were made self-consistent with spin–orbit coupling, with no atom moved.", "Coordinates of k are in the reciprocal axes of the conventional cell."], "values": {"r²SCAN_gap_without_the_coupling_eV": 1.05, "r²SCAN_gap_with_the_coupling_eV": 1.04, "valence_top_at": "near k = (0.15, 0.15, 1.5)", "conduction_bottom_at": "near k = (0, 0.42, 0.33)", "valence_spin_splitting_meV": 16, "conduction_spin_splitting_meV": 21}, "structure": {"cell": {"a": 3.481, "c": 17.728}, "sites": [["Ag", "3a", 0, 0, 0], ["Si", "3a", 0, 0, 0.1365], ["P", "3a", 0, 0, 0.8626]], "relaxed_in": "r²SCAN", "starting_structure": "a guess, made by putting other elements into another crystal's structure, and relaxing or resizing it with learned potentials"}, "ground_state": {"method": "r²SCAN", "program": "dft", "energy_above_hull_meV_per_atom": 57, "magnetic_order": "none"}, "notes_on_the_results": {"notes": ["Without the coupling, neither edge is a threefold level that lies clear of the other bands, so no split-off energy is given.", "Spins at the valence edge: the band's two branches lie 16 meV apart. The edge is a valley away from the k-points at which time reversal makes them meet, so it has no linear coefficient.", "Spins at the conduction edge: the band's two branches lie 21 meV apart. The edge is a valley away from the k-points at which time reversal makes them meet, so it has no linear coefficient.", "The remaining notes are on the crystal's structure and ground state.", "At its size, the gap in r²SCAN is typically 20 to 40% too narrow, by our tests, and can be under half the real one."]}, "run_times": {"this_property": ["r²SCAN+SOC single point with band energies (3 atoms, 196 k-points, with a search for the band edges over many further k-points): 13 s on 4 vCPUs (AMD EPYC)."]}}